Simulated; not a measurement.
{"formula": "CrRu", "space_group": "Cmmm", "property": "plasma frequency and Fermi velocity", "method": {"name": "r²SCAN", "program": "The DFT code and BoltzTraP2 26.3.1", "known_error": "In our tests on 28 metals, its plasma frequencies missed the measured ones by 13% in the median and were mostly too high, most of all in the magnets Fe and FeSn, at 1.7 and 2.6 times the measured."}, "notes": ["BoltzTraP2 interpolated the bands from 2899 irreducible k-points. The sums over the Fermi surface are at 300 K, without spin–orbit coupling. The plasma frequency is Drude's, unscreened. All electrons are taken to have one mean free path λ, which isn't calculated. Correlations that make electrons heavier are left out.", "These are the figures of the magnetic order that is given, and can change much with that order.", "The remaining notes are on the crystal's structure and ground state.", "r²SCAN puts the magnetic metals Cr, Fe and Co too low in energy beside many of their compounds, so one that has been made can seem unstable, most of all where that element is among its competing phases.", "r²SCAN can give a metal moments that are too large, or that the real one lacks, and can choose the wrong order."], "caution": "The crystal's structure or ground state is in some doubt; see the notes after the results.", "values": {"plasma_frequency_eV": 2.51, "rms_fermi_velocity_1e5_m_per_s": 2.0, "resistivity_times_mean_free_path_1e-16_ohm_m2": 17.9, "lowest_plasma_frequency_eV": 2.4, "highest_plasma_frequency_eV": 2.67, "resistivity_times_mean_free_path_along_best_axis_1e-16_ohm_m2": 15.6, "resistivity_times_mean_free_path_along_worst_axis_1e-16_ohm_m2": 19.6}, "structure": {"cell": {"a": 5.843, "b": 6.358, "c": 2.799}, "sites": [["Cr", "4g", 0.2073, 0, 0], ["Ru", "4j", 0, 0.2859, 0.5]], "relaxed_in": "r²SCAN", "starting_structure": "a calculated one from the Alexandria database"}, "ground_state": {"method": "r²SCAN", "program": "dft", "energy_above_hull_meV_per_atom": 136, "magnetic_order": "antiferromagnetic"}, "notes_on_the_results": {"notes": ["The plasma frequency is 2.67 eV along b, 2.44 along a and 2.40 along c, with a root mean square of 2.51. On their own k-mesh, these sums have 0.79 states per eV and atom at the Fermi level.", "The resistivity times λ is 15.6 × 10⁻¹⁶ Ω m² along b, 19.0 along a and 19.6 along c, with a harmonic mean of 17.9.", "The remaining notes are on the crystal's structure and ground state.", "In its magnetic order, a distortion shifts atoms by up to 0.01 Å, which is averaged out in the structure that is given."]}, "run_times": {"this_property": ["r²SCAN single point with band energies, 20 runs (16 atoms, 1,152 k-points, spin-polarised): from 65 s (bands at 77 k-points) to 2.2 min (bands at 320 k-points) on 16 vCPUs (AMD EPYC), summing to 32 min.", "BoltzTraP2, band interpolation and Boltzmann transport, 5 runs (16 atoms, 26 bands): from 7 s (77 irreducible k-points) to 56 s (2,899 irreducible k-points) on 4 vCPUs (AMD EPYC), summing to 92 s.", "Together these used 8.5 vCPU-hours."]}}